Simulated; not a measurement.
{"formula": "Y4IrAg3", "space_group": "P4/mmm", "property": "relaxed structure and formation energy", "method": {"name": "r²SCAN", "program": "dft", "known_error": "On alloys and other crystals with few anions or none in our tests, it missed measured formation enthalpies by 0.05 eV per atom and volumes by 1.5% on average. Its competing phases and elements may have used any of our builds. Put on one zero, their energies agreed within 0.13 meV per atom in nine of ten, but about one magnetic run in fifty ended in another state."}, "notes": ["A learned potential took the relaxation's first steps, and DFT finished it. No distortion of lower symmetry was looked for, except any that an order of spins or orbitals brings, so the crystal may be unstable against one.", "The values with spin–orbit coupling rest on a further run, with no atom moved. All the others leave it out.", "The hull is built from a list of measured and predicted phases of these elements, in the same method. Most of those were relaxed by a learned potential and then loosely by DFT, which in a few left the potential's cell as it was.", "In our tests the cohesive energies of 22 transition metals missed by 0.4 eV per atom on average, and a compound carries its elements' errors in proportion.", "The states at the Fermi level are averaged over about 0.1 eV.", "A label such as Y1 counts that element's sites, in the structure's order.", "The formation energy is relative to hcp Y (ferromagnetic in r²SCAN, unlike the real metal; the moments lower that metal by about 40 meV per Y atom), fcc Ir and fcc Ag."], "values": {"formation_energy_eV_per_atom": -0.466, "energy_above_hull_meV_per_atom": 27, "cohesive_energy_eV_per_atom": 4.49, "band_gap_eV": 0.0, "states_at_fermi_level_per_eV_per_atom": 0.67, "unenhanced_sommerfeld_coefficient_mJ_per_K2_per_mol_of_atoms": 1.59, "density_g_per_cm3": 7.95, "volume_Å3_per_atom": 22.77, "magnetic_order": "none", "formation_energy_with_spin_orbit_eV_per_atom": -0.461, "band_gap_with_spin_orbit_eV": 0.0, "states_at_fermi_level_with_spin_orbit_per_eV_per_atom": 0.67, "dimensions_of_bonding": 3, "is_polar": false, "nearest_neighbours_Å": {"Y–Ir": 2.99, "Y–Ag": 3.11}, "neighbours": {"Y1": "4 Ir at 2.99 Å, 4 Ag at 3.16 Å and 5 Y (1 at 3.26 and 4 at 3.54 Å)", "Y2": "8 Ag (4 at 3.11 and 4 at 3.12 Å) and 4 Y at 3.54 Å", "Ir": "8 Y at 2.99 Å, 4 Ir at 3.54 Å and 2 Ag at 3.56 Å", "Ag1": "8 Y at 3.12 Å and 4 Ag at 3.54 Å", "Ag2": "8 Y (4 at 3.11 and 4 at 3.16 Å), 4 Ag at 3.54 Å and 1 Ir at 3.56 Å"}, "lowest_mixture_of_other_formulas": [{"formula": "Y6IrAg5", "space_group": "Cmmm", "share_of_atoms": 0.682, "formation_energy_eV_per_atom": -0.435, "structure_is_from": "Alexandria"}, {"formula": "Y5Ir3", "space_group": "P4/ncc", "share_of_atoms": 0.182, "formation_energy_eV_per_atom": -0.832, "structure_is_from": "the Materials Project"}, {"formula": "YAg2", "space_group": "I4/mmm", "share_of_atoms": 0.136, "formation_energy_eV_per_atom": -0.315, "structure_is_from": "the Materials Project"}], "energy_above_that_mixture_meV_per_atom": 25}, "structure": {"cell": {"a": 3.539, "c": 14.541}, "sites": [["Y", "2g", 0, 0, 0.1122], ["Y", "2g", 0, 0, 0.3716], ["Ir", "1c", 0.5, 0.5, 0], ["Ag", "1d", 0.5, 0.5, 0.5], ["Ag", "2h", 0.5, 0.5, 0.2449]], "relaxed_in": "r²SCAN", "before_relaxation": {"source": "a calculated one from the Alexandria database", "space_group": "P4/mmm", "cell": {"a": 3.573, "c": 14.537}, "sites": [["Y", "2g", 0, 0, 0.1115], ["Y", "2g", 0, 0, 0.3707], ["Ir", "1c", 0.5, 0.5, 0], ["Ag", "1d", 0.5, 0.5, 0.5], ["Ag", "2h", 0.5, 0.5, 0.2452]]}}, "notes_on_the_results": {"notes": ["The crystal lies 27 meV per atom above another structure of this formula, one built by analogy with a form of Y₄Ag₃In, in space group R-3m. That structure has a formation energy of −0.493 eV per atom and 22.7 Å³ per atom, and is listed with 8 atoms in its primitive cell. On its own mesh of k-points, that structure's gap is zero in r²SCAN.", "No lower state came from starting with parallel spins."]}, "run_times": {"relaxation_and_ground_state": ["The learned potential PET-MAD, first guess at the structure, which DFT may not use (8 atoms): 11 s on 4 vCPUs (AMD EPYC).", "r²SCAN single point, 5 runs (8 atoms): from 6 s (196 k-points, light settings) to 15 s (484 k-points) on 4 vCPUs, summing to 55 s.", "r²SCAN relaxation (8 atoms, 256 k-points, 5 steps): 19 s on 4 vCPUs (AMD EPYC).", "r²SCAN single point with band energies (8 atoms, 256 k-points, bands at 141 k-points): 13 s on 16 vCPUs (AMD EPYC).", "r²SCAN single point with density of states (8 atoms, 98 k-points, 784-point k-mesh for the density of states): 17 s on 4 vCPUs (Intel Xeon).", "r²SCAN+SOC single point with density of states (8 atoms, 98 k-points, 784-point k-mesh for the density of states): 13 s on 16 vCPUs (Intel Xeon).", "Together these used 14 vCPU-minutes."]}}